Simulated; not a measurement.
{"formula": "InGeSbO6", "space_group": "P4_2nm", "property": "electric field gradients and quadrupole couplings", "method": {"name": "r²SCAN", "program": "dft", "known_error": "In our tests on 74 crystals, 83 quadrupole couplings of various elements lay typically 10% from the measured ones, and within 25% four times in five, though small ones can be far off."}, "notes": ["The gradients are for atoms at rest. Vzz is the tensor's principal value of largest size. A coupling is the size of eQVzz/h, for the isotope's tabulated quadrupole moment Q (Stone, IAEA, INDC(NDS)-0833, 2021). A site's number counts its element's sites in the structure's order.", "Spin–orbit coupling is left out, which can move the gradients at and beside In and Sb. In our tests it moved some heavy elements' by next to nothing, and Bi's in Bi₂Se₃ by over half.", "The remaining notes are on the crystal's structure and ground state.", "The gap of an oxide of Zn, Cd, In or tetravalent Sn in r²SCAN is often half the real one."], "caution": "Some of these results are doubtful; see the notes after them.", "values": {"sites": {"In": {"Vzz_1e21_V_per_m2": 5.98, "asymmetry": 0.12, "isotope": "115In", "quadrupole_coupling_size_MHz": 112, "highest_NQR_line_MHz": 18.6}, "Ge": {"Vzz_1e21_V_per_m2": -2.19, "asymmetry": 0.36, "isotope": "73Ge", "quadrupole_coupling_size_MHz": 10.4, "highest_NQR_line_MHz": 1.71}, "Sb": {"Vzz_1e21_V_per_m2": -4.14, "asymmetry": 0.18, "Vzz_axis": "along c", "isotope": "121Sb", "quadrupole_coupling_size_MHz": 54.3, "highest_NQR_line_MHz": 16.2}, "O1": {"Vzz_1e21_V_per_m2": -10.6, "asymmetry": 0.67, "isotope": "17O", "quadrupole_coupling_size_MHz": 6.58, "highest_NQR_line_MHz": 1.84}, "O2": {"Vzz_1e21_V_per_m2": -11.8, "asymmetry": 0.84, "isotope": "17O", "quadrupole_coupling_size_MHz": 7.3, "highest_NQR_line_MHz": 1.98}, "O3": {"Vzz_1e21_V_per_m2": -12.6, "asymmetry": 0.79, "isotope": "17O", "quadrupole_coupling_size_MHz": 7.8, "highest_NQR_line_MHz": 2.14}}}, "structure": {"cell": {"a": 4.662, "c": 9.251}, "sites": [["In", "2a", 0, 0, 0], ["Ge", "2a", 0, 0, 0.332], ["Sb", "2a", 0, 0, 0.667], ["O", "4c", 0.1801, 0.1801, 0.4937], ["O", "4c", 0.1976, 0.1976, 0.1817], ["O", "4c", 0.2089, 0.2089, 0.8224]], "relaxed_in": "r²SCAN", "starting_structure": "a calculated one from the Alexandria database"}, "ground_state": {"method": "r²SCAN", "program": "dft", "energy_above_hull_meV_per_atom": 46, "magnetic_order": "none"}, "notes_on_the_results": {"notes": ["By Löwdin's projections, Sb's p orbital along the axis of Vzz holds 0.57 electrons, and the two across it 0.58 each on average. These counts move charge from anions to cations, so they compare only between sites with like neighbours, and to about 0.03 electron. In our tests an imbalance of under 0.2 electron followed the gradient poorly.", "Where the asymmetry is near 1, Vzz's sign and axis say little."]}, "run_times": {"this_property": ["r²SCAN single point with electric field gradients (18 atoms, 192 k-points): 21 s on 4 vCPUs (AMD EPYC).", "r²SCAN single point (18 atoms, 192 k-points): 31 s on 4 vCPUs (AMD EPYC).", "Together these used 3.5 vCPU-minutes."]}}